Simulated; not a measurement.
{"formula": "Ca2RhSnO6", "space_group": "P2_1/c", "property": "magnetic ordering temperature, exchange couplings and magnons", "method": {"name": "r²SCAN fit to collinear orders' energies, with a classical Monte Carlo", "program": "The DFT code and UppASD 6.0.2", "known_error": "On insulators in our tests, it came within a quarter of the measured ordering temperature for 8 of 17, and was mostly too high."}, "notes": ["These values belong to the calculated collinear order, which may well not be the real one, and another order would have others.", "The couplings are from the energies of collinear orders, with the relaxed crystal held. 18 runs were made, in cells of up to 40 atoms. The k-meshes have 36 to 72 points.", "The magnons are from linear spin-wave theory without anisotropy.", "The Curie–Weiss temperature is much rougher than an ordering temperature, and can have the wrong sign where couplings compete.", "A coupling's neighbours are the number of such pairs that an atom of its first site has, on average.", "With the same couplings, quantum spins S would have mean-field and Curie–Weiss temperatures (S + 1)/S times as large as these classical ones.", "The values leave out spin–orbit coupling.", "The remaining notes are on the crystal's structure and ground state.", "The magnetic orders were compared without spin–orbit coupling, which is strong on Rh, and can change which is lowest.", "r²SCAN can choose the wrong magnetic order, or give one to a crystal that really has none."], "caution": "Some of these results are doubtful; see the notes after them.", "values": {"neel_temperature_K": 37, "mean_field_temperature_K": 45, "curie_weiss_temperature_K": -0.08, "model_keeps_the_order": true, "magnon_bandwidth_meV": 35, "fastest_magnon_speed_km_per_s": 11, "slowest_magnon_speed_km_per_s": 7.9, "mean_spins_with_what_they_induce_μB": {"Rh": 1.0}, "chief_couplings": [{"pair": "Rh–Rh", "distance_Å": 5.49, "neighbours": 4, "spins": "parallel", "J_meV": 1.47}, {"pair": "Rh–Rh", "distance_Å": 5.53, "neighbours": 4, "spins": "opposed", "J_meV": -0.46}, {"pair": "Rh–Rh", "distance_Å": 7.75, "neighbours": 2, "spins": "opposed", "J_meV": -0.67}, {"pair": "Rh–Rh", "distance_Å": 7.83, "neighbours": 2, "spins": "opposed", "J_meV": -1.35}]}, "structure": {"cell": {"a": 5.423, "b": 5.648, "c": 9.408, "beta": 124.58}, "sites": [["Ca", "4e", 0.2336, 0.0575, 0.7497], ["Rh", "2a", 0, 0, 0], ["Sn", "2d", 0.5, 0, 0.5], ["O", "4e", 0.1412, 0.2006, 0.4458], ["O", "4e", 0.2471, 0.6965, 0.449], ["O", "4e", 0.3461, 0.037, 0.2444]], "relaxed_in": "r²SCAN", "starting_structure": "a calculated one from the Alexandria database"}, "ground_state": {"method": "r²SCAN", "program": "dft", "energy_above_hull_meV_per_atom": 51, "magnetic_order": "antiferromagnetic"}, "notes_on_the_results": {"notes": ["They are fitted to E = −Σ J e·e over pairs of unit vectors, so a positive J favours parallel spins. There are 7 couplings, out to 9.4 Å, which take in those of longer bonds. Of the couplings, 3 are too small to tell from none, and taken as none. The fit has no separate term for 2 bonds within that reach, the shortest at 7.83 Å, so their couplings are either missing or taken in by others. The fit misses the energies by 0.12 meV per spin, where those energies span 9.9 meV per spin. So large a misfit could hide weak couplings that matter, so the results are rough.", "All of one atom's couplings add up to: Rh +11.8 meV. In such a sum each counts as positive where it favours this order. In the model, parallel spins lie 5.9 meV per spin above this order, with the structure held.", "In the model this order is stable against every small turn, so no spiral, canting or other order lies lower.", "The remaining notes are on the crystal's structure and ground state.", "The ground state's band edges weren't searched for again with spin–orbit coupling, so its gap with that may be too wide.", "Without a U, the gap in r²SCAN of a compound with moments on an open d shell can be several times too narrow."]}, "run_times": {"this_property": ["r²SCAN single point, 18 runs (spin-polarised): from 11 s (20 atoms, 72 k-points) to 44 s (40 atoms, 54 k-points) on 16 vCPUs (AMD EPYC), summing to 7.0 min.", "UppASD, classical Heisenberg Monte Carlo temperature scan with the model's ground state and spin waves (4 spins and 24 couplings per cell, supercells of some thousands of spins): 28 s on 16 vCPUs (AMD EPYC).", "Together these used 2.0 vCPU-hours."]}}